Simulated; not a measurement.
{"formula": "V2AtCl5", "space_group": "Pm", "property": "relaxed structure and formation energy", "method": {"name": "r²SCAN+U+rVV10 (U = 1 eV on V)", "program": "our DFT code", "known_error": "On oxides and halides with a U in our tests, it missed measured formation enthalpies by 0.03 eV per atom and volumes by 2% on average."}, "notes": ["DFT took every step of the relaxation. No distortion of lower symmetry was looked for, except any that an order of spins or orbitals brings, so the crystal may be unstable against one.", "The values with spin–orbit coupling rest on a further run, with no atom moved and the spins started along c. All the others leave it out. In our tests on six compounds, our DFT code and VASP differed by 0.01 eV per atom on average in the coupling's effect on the formation energy.", "The hull is built from a list of measured and predicted phases of these elements, in the same method. Most of those were relaxed by a learned potential and then loosely by DFT, which in a few left the potential's cell as it was.", "The energies of the metals with a U, and of O₂, F₂ and Cl₂, each have a shift that is fitted to measured formation enthalpies.", "A label such as Cl1 counts that element's sites, in the structure's order.", "The crystal's structure is within 0.1 Å of space group Amm2.", "Nearly all the compounds of At from which the hull is built are copies of like elements' compounds, so a missing competing phase is likelier than usual.", "Spin–orbit coupling, left out unless a result names it, is strong in At. In our r²SCAN tests it raised four astatides' formation energies by 0.2 eV per At atom, lowered KAtF₄'s by as much, and narrowed the astatides' gaps by up to 0.9 eV.", "Astatine has no stable isotope, so this crystal is radioactive.", "Its gap is called direct or indirect in the zone of the magnetic cell, which is twice as large as the crystal's primitive cell and folds its bands.", "Its two gaps alone don't show whether spin–orbit coupling has inverted the bands.", "In our tests on five chlorides and bromides, the gap in r²SCAN with a U was up to 1.5 eV too narrow.", "With spin–orbit coupling a gap in r²SCAN+U+rVV10 is usually too narrow, unless the bands are inverted, so it needn't be nearer the real one than the gap without.", "r²SCAN+U+rVV10 can choose the wrong magnetic order, or give one to a crystal that really has none.", "With a U, an order of the d orbitals can distort a crystal far more than it really does."], "caution": "Some of these results are doubtful; see the notes after them.", "structure": {"cell": {"a": 6.335, "b": 6.024, "c": 6.343, "beta": 116.37}, "sites": [["V", "2c", 0, 0.2538, 0], ["At", "1a", 0.3554, 0, 0.3503], ["Cl", "1a", 0.0187, 0, 0.7167], ["Cl", "1a", 0.7138, 0, 0.0083], ["Cl", "1b", 0.2832, 0.5, 0.9783], ["Cl", "1b", 0.7135, 0.5, 0.7172], ["Cl", "1b", 0.9784, 0.5, 0.2865]], "relaxed_in": "r²SCAN+U+rVV10 (U = 1 eV on V)", "before_relaxation": {"source": "a guess, made by putting other elements into another crystal's structure, with its cell estimated from like compounds, by learned potentials and a fit to DFT's volumes", "space_group": "Amm2", "cell": {"a": 5.747, "b": 11.355, "c": 6.923}, "sites": [["V", "4c", 0.2522, 0, 0], ["At", "2a", 0, 0, 0.3282], ["Cl", "2b", 0.5, 0, 0.7293], ["Cl", "4d", 0, 0.1407, 0.8698], ["Cl", "4e", 0.5, 0.143, 0.1283]]}}, "values": {"formation_energy_eV_per_atom": -1.249, "energy_above_hull_meV_per_atom": 109, "band_gap_eV": 1.08, "gap_is_direct": false, "least_direct_gap_eV": 1.09, "density_g_per_cm3": 3.75, "volume_Å3_per_atom": 27.11, "magnetic_order": "antiferromagnetic", "kind_of_order_is_decided_in_this_method": true, "net_moment_μB_per_formula_unit": 0.0, "formation_energy_with_spin_orbit_eV_per_atom": -1.235, "band_gap_with_spin_orbit_eV": 0.7, "dimensions_of_bonding": 1, "is_polar": true, "nearest_neighbours_Å": {"V–Cl": 2.38, "V–At": 2.81}, "neighbours": {"V": "5 Cl at 2.38 to 2.41 Å, 1 At at 2.81 Å and 2 V at 2.97 and 3.06 Å [VCl₅At octahedron, angles 84 to 96°]", "At": "2 V at 2.81 Å (66° apart)", "Cl1, Cl2, Cl3, Cl4 and Cl5": "2 V at 2.38 to 2.41 Å (76 to 80° apart)"}, "lowest_mixture_of_other_formulas": [{"formula": "VCl3", "space_group": "P-1", "share_of_atoms": 0.5, "formation_energy_eV_per_atom": -1.498, "structure_is_from": "the Materials Project"}, {"formula": "VCl2", "space_group": "P-3m1", "share_of_atoms": 0.375, "formation_energy_eV_per_atom": -1.623, "structure_is_from": "the Materials Project"}, {"formula": "At", "share_of_atoms": 0.125}], "energy_above_that_mixture_meV_per_atom": 109}, "notes_on_the_results": {"notes": ["The crystal's relaxation began in space group Amm2 with 8 atoms in the primitive cell, and didn't keep that symmetry.", "Through its 5 Cl, V shares a face with 1 V, and an edge with 1 V. That count leaves out At.", "The strongest bonds, judged by their lengths, form chains, and the shortest contact between those is At–Cl at 3.76 Å.", "The formation energy is relative to V's fitted energy, solid At₂ (a calculated form, as the solid has never been made) and Cl₂'s fitted energy.", "Another structure of this formula, one built by analogy with a form of V₂ICl₅, in space group Cm, lies 4 meV per atom below the crystal, which counts as a tie, and has nearly the same volume.", "Occupations of the d shells' natural orbitals, out of 1 for each spin, with U = 1 eV on V: V, majority 0.99, 0.97, 0.34, 0.28, 0.15 and minority 0.25, 0.23, 0.10, 0.08, 0.07.", "The electrons with a U may settle in several states, and this is the lowest that a search found in this cell. The orbitals with a U have less symmetry than the starting structure, and the atoms were free to follow."]}, "run_times": {"relaxation_and_ground_state": ["Our DFT code, r²SCAN+U+rVV10 single point, 11 runs: from 42 s (16 atoms, 18 k-points, spin-polarised, light settings) to 2.2 min (8 atoms, 48 k-points, spin-polarised) on 4 vCPUs (Intel Xeon), summing to 13 min.", "Our DFT code, r²SCAN+U+rVV10 single point, 19 runs (spin-polarised): from 22 s (16 atoms, 32 k-points, light settings) to 1.8 min (32 atoms, 16 k-points, light settings) on 16 vCPUs (Intel Xeon), summing to 14 min.", "Our DFT code, r²SCAN+U+rVV10 search for the lowest filling of the orbitals, 3 runs (spin-polarised, light settings): from 57 s (16 atoms, 8 k-points) to 12 min (8 atoms, 3×3×3 k-mesh) on 4 vCPUs (Intel Xeon), summing to 17 min.", "Our DFT code, r²SCAN+U+rVV10 relaxation, 6 runs (spin-polarised): from 70 s (8 atoms, 96 k-points, 2 steps) to 13 min (16 atoms, 24 k-points, 15 steps) on 16 vCPUs (Intel Xeon), summing to 31 min.", "Our DFT code, r²SCAN+U+rVV10 single point with band energies, 4 runs (16 atoms, spin-polarised): from 54 s (18 k-points, bands at 15 k-points) to 3.0 min (90 k-points, bands at 101 k-points) on 16 vCPUs (Intel Xeon), summing to 7.5 min.", "Our DFT code, r²SCAN+U+rVV10+SOC single point with band energies, 2 runs (16 atoms, 18 k-points): 5.7 min (bands at 15 k-points) and 25 min (with a search for the band edges over many further k-points) on 16 vCPUs (Intel Xeon).", "Together these used 24 vCPU-hours."]}}